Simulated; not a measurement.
{"formula": "LuPdSn", "space_group": "P-62m", "property": "optical response and colour of a metal", "method": {"name": "r²SCAN", "program": "dft", "known_error": "In our tests on 21 metals, its reflectance near 633 nm missed the measured one by 4 percentage points in the median, but by 19 to 28 in copper, TiN and AuAl₂, and in an earlier test by 38 in VN."}, "notes": ["The spectrum is that of independent particles, without local fields or spin–orbit coupling. The free electrons' damping isn't calculated, but taken as 0.1 eV. The transitions between bands are smeared by 0.1 eV, and their lifetimes, which would smooth peaks and dips, are left out.", "A reflectance is a flat surface's at normal incidence, and the colour is that of its mirror reflection in daylight. They and ε are means over polarisations. The film is free-standing and has that mean ε, and the sunlight is AM1.5G. The sphere is far smaller than the wavelength, and a value for a range is a mean over photon energy. The dip is the lowest clear local minimum from 390 to 750 nm, and its place is only rough.", "The lowest plasmon is taken as the first energy at which ε₁ rises through zero with an ε₂ under 2, or under 5 if that zero is sharp. The strongest peak of energy loss can lie far higher. Over 8 eV ε₁ often grazes zero, so the plasmon can be many eV wide, and another zero could have counted. Its energy hasn't been tested against measurement."], "values": {"unscreened_plasma_energy_of_free_electrons_eV": 3.54, "least_unscreened_plasma_energy_over_polarisations_eV": 2.66, "polarisation_of_plasmon_and_onset": "along c", "lowest_plasmon_eV": 14.53, "interband_onset_eV": null, "reflectance_percent": {"450 nm": 43, "550 nm": 49, "633 nm": 60, "650 nm": 61}, "permittivity_at_633_nm": {"ε1": -2.6, "ε2": 20}, "dip_in_reflectance": {"wavelength_nm": 470, "reflectance_percent": 41}, "interband_ε2": {"0.5 eV": 18, "0.75 eV": 7.9, "1 eV": 19, "1.25 eV": 37, "1.5 eV": 30, "2 eV": 18, "3 eV": 16, "5 eV": 7.5}, "plasmonic_quality_−ε1/ε2_at_633_nm": 0.13, "colour_CIELAB": {"L*": 77, "a*": 5, "b*": 9, "C*": 10}, "sunlight_absorbed_by_an_opaque_piece_percent": 46, "daylight_through_a_10_nm_film_percent": 28, "width_of_hyperbolic_range_eV": 0.0, "absorption_of_a_small_sphere_in_water_um2_per_um3": {"400 to 700 nm": 15, "700 to 1350 nm": 3.0}, "mean_interband_ε2_from_800_to_2500_nm": 23}, "structure": {"cell": {"a": 7.462, "c": 3.885}, "sites": [["Lu", "3f", 0.4036, 0, 0], ["Pd", "1a", 0, 0, 0], ["Pd", "2d", "1/3", "2/3", 0.5], ["Sn", "3g", 0.7379, 0, 0.5]], "relaxed_in": "r²SCAN", "starting_structure": "a calculated one from the Materials Project"}, "ground_state": {"method": "r²SCAN", "program": "dft", "energy_above_hull_meV_per_atom": 0, "magnetic_order": "none"}, "notes_on_the_results": {"notes": ["The free electrons' plasma energy is 3.54 eV (2.7 across c and 4.9 along c). The plasmon is given for light polarised along c, where the crystal conducts best. That polarisation's ε₁ first rises through zero at 0.73 eV, but with an ε₂ of 8.3 that is too damped to count as a plasmon. The lowest zero that is sharp, or has little loss, is the plasmon at 14.53 eV.", "Up to 8 eV, the mean ε₂ of the transitions between bands has local peaks of 42 at 1.3 eV and 16 at 3.2 eV. For light polarised along c, the ε₂ of the transitions between bands is already over 1 at 0.3 eV, the lowest energy that is looked at, so no onset is given. A clear window, in which it stays under 1 just above the plasmon, is looked for only where the plasmon lies under 5 eV.", "At 633 nm, by axis, ε is 1.8 + 24i across c and −11 + 11i along c. Depending on the polarisation, it reflects 55% across c and 70% along c, a contrast of 15 points.", "Between 0.5 and 5 eV, a small sphere of it in water absorbs with its most prominent peak at 2.44 eV, where its cross-section for each volume is 19 μm² per μm³ and ε is −0.24 + 6.8i for the polarisation that absorbs most. By 5 eV that cross-section has risen further, to 70. The sphere's plasmon needs ε₁ near −3.5 and a small ε₂.", "From 1.31 eV to 2.45 eV, ε₁ is negative for one polarisation and positive for another, and that is the widest of several such stretches. But to count as hyperbolic it has to be larger in size than ε₂ in both, and no such range is 0.05 eV wide. Within that stretch it comes nearest at 1.56 eV, where ε is 15 + 27i across c and −23 + 29i along c."]}, "run_times": {"this_property": ["r²SCAN single point with independent-particle optics (9 atoms, 396 k-points, 84 empty bands): 69 min on 4 vCPUs (AMD EPYC)."]}}